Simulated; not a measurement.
{"formula": "PbTe", "space_group": "Fm-3m", "property": "the optical frequencies, with the atoms that move in each", "method": {"name": "lattice dynamics at Γ, starting from the crystal as relaxed in r²SCAN-L", "program": "VASP 6.6.1", "run_in": "r²SCAN-L", "as_run": ["VASP calculated the vibrations at Γ from displacements in r²SCAN-L, for the relaxed crystal."], "by_quantity": ["highest phonon at Γ without LO–TO splitting: r²SCAN-L; too near zero to be told from an imaginary frequency"], "in_general": "The harmonic frequencies at the zone centre of the primitive cell are calculated in the ground state's own method and magnetic order, for a metal or an insulator. They leave out the longitudinal shift, anharmonicity and the rest of the zone, so they can't show that a crystal is stable. Against 15 or more crystals' measurements, r²SCAN's and HSE06's highest frequency was typically 2 or 3% off, more if soft. Our DFT code gives the force constants, or VASP the forces on displaced atoms, from which our own scripts take them. The scripts impose the crystal's symmetry and the acoustic sum rule, and find the modes."}, "notes": ["VASP calculated the vibrations at Γ from displacements in r²SCAN-L, for the relaxed crystal."], "caution": "Some of these results are doubtful; see the notes after them.", "structure": {"cell": {"a": 6.556}, "sites": [["Pb", "4a", 0, 0, 0], ["Te", "4b", 0.5, 0.5, 0.5]], "relaxed_in": "r²SCAN-L", "starting_structure": "a measured one from the Crystallography Open Database"}, "values": {"lowest_optical_vibration_at_Γ_in_cm⁻¹": 11, "highest_vibration_at_Γ_without_the_longitudinal_shift_in_cm⁻¹": 11}, "notes_on_the_results": {"notes": ["Optical vibrations at Γ in cm⁻¹: 11 (×3). Its kinetic energy is 62% Te and 38% Pb. In a polar crystal these are the transverse frequencies.", "The lowest frequency is too near zero to tell whether the crystal would distort, since for such a vibration a real one under 20 cm⁻¹ can't be told from an imaginary one.", "Each element's frequency in cm⁻¹, if one of its atoms moved in every primitive cell, all in step, with the other atoms held, as a root mean square over sites and directions: Pb 6 and Te 8. The root mean square of all the frequencies at Γ, with the three acoustic ones as zero, is 7 cm⁻¹."], "on_the_method": {"caveats": ["The lowest frequency is too near zero to tell whether the crystal would distort, since for such a vibration a real one under 20 cm⁻¹ can't be told from an imaginary one."]}}, "run_times": {"this_calculation": ["VASP, r²SCAN-L forces in one displaced cell for Γ phonons, 8 runs (2 atoms): from 68 s (7×7×7 k-mesh) to 7.9 min (11×11×11 k-mesh) on 16 vCPUs, summing to 23 min."]}}